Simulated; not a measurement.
{"step": "HCO* → CO* + H*", "face": "Ru(10-15)", "about": "Part of a network of reactions for the thermal atomic layer deposition of Ru on itself. The slab was cut from the crystal at rev-vdW-DF2's lattice (a = 2.711, c = 4.276 Å), and is 7.2 Å thick, with its lowest 50% of atoms held. It has narrow (0001) terraces, between steps of both close-packed sorts. In rev-vdW-DF2's tests of this slab with Cl, CO and an adatom, a finer k-mesh than the energies' moved an energy of adsorption by up to 0.01 eV (0.6%), a wider cell (where the site was the same) by 0.01 eV (0.6%), and more held layers by 0.13 eV (7.0%), where the percentages are of those energies' mean size.", "method": "Plane-wave PAW DFT in our DFT code. rev-vdW-DF2 made the structures and vibrations, from starts that learned potentials proposed, and r²SCAN+rVV10, optB88-vdW and RPBE are single points on those structures. optB88-vdW is close kin to rev-vdW-DF2, so their agreement shows little, and RPBE has no dispersion, so it binds large fragments too weakly. A star marks what is adsorbed. Each fragment is alone in its cell on a clean face, where a film that grows is crowded and rough. Energies are electronic, with no zero-point energy unless they say so. The slab is Ru80, with its lowest 40 atoms held, in a cell of 1.35 nm² by 22.5 Å, with a dipole correction. Its k-mesh is 2×2 shifted for structures and 3×3 for energies, which are extrapolated from a Gaussian smearing of 0.2 eV. Each energy had a search for lower electronic states. rev-vdW-DF2's also tested for a magnet, and the other methods have spin only where it found one. Wavenumbers are with the slab held still, so by the reduced mass the stretch of a bond to one of its atoms is too low, by up to about half where that atom is much the lighter. Reactants and products are each at their lowest found, and apart, from runs that aren't among those timed here. Atoms count as bonded within 1.22 times the sum of their covalent radii plus 0.1 Å, and hollows of different stacking aren't told apart.", "search": "The learned potential PET-MAD began 18 scans and 40 guesses with the bonds half made, and refined the lowest, which it also tried at 24 other places. Another learned potential climbed from 32 copies of the lowest tops. DFT tried 2 of the lowest paths, and a lower one may exist. Moves between sites and conformers are taken to be faster than the step. One calculator jumped between all these structures, which is the likely cause of any warning on its trajectory's energy.", "known_errors": ["Against 15 barriers of small molecules on Ru, Rh, Ir and NiAl, derived from measurements (three are those of functionals that match molecular beams, one of them RPBE), the mean absolute error was 0.41 eV (46% of the mean size) in rev-vdW-DF2, 0.50 (55%) in r²SCAN+rVV10, 0.35 (39%) in optB88-vdW and 0.16 (18%) in RPBE. On average rev-vdW-DF2 put the 7 from the gas 0.56 eV (77%) too low, the 5 splittings on the surface 0.29 eV (31%) too low and the 3 recombinations 0.28 eV (22%) too high. In rev-vdW-DF2, 29 differences between them of over 0.2 eV (0.87 on average) were 58% off, and 86% had the right sign. So rev-vdW-DF2 missed our pass mark (0.2 eV and 25%, with differences under 50% off and 85% right in sign). RPBE met it. Trends between faces are barely tested. No measured case had a halogen, a precursor or a large ligand, or was on Mo or a silicide.", "A random 162 steps were searched again on PET-MAD alone, about three times as hard and from another seed. In rev-vdW-DF2 its top was over 0.1 eV lower (about 14% of a typical barrier) in 24, and that much higher in 11. Only 10 of the lower ones were converged saddles that lead to the products, and those were at most 0.5 eV lower.", "As a test of the program alone, VASP made r²SCAN+rVV10 single points on the same structures for 1099 steps of smaller fragments without spin. Its barriers differed from our DFT code's by a mean 0.004 eV (0.6% of their mean size), and by at most 0.03."], "outcome": "The top is a saddle that was converged on DFT's forces, with a negative curvature along its mode. DFT relaxations from its two sides gave the structures before and after it. Those could stop at 0.05 eV/Å, so either may be a shelf and no true minimum.", "top_above_the_reactants_eV": {"rev-vdW-DF2": 0.07, "r²SCAN+rVV10": 0.06, "optB88-vdW": 0.08, "RPBE": 0.05, "range": "0.03 eV, of values near zero (0.02 eV without RPBE)"}, "reaction_energy_eV": {"rev-vdW-DF2": -0.7, "r²SCAN+rVV10": -0.74, "optB88-vdW": -0.72, "RPBE": -0.75, "range": "0.05 eV, 7% of their mean size (0.04 eV without RPBE)", "signs": "agree"}, "rates": {"about": "By transition-state theory, at kT/h over the highest in free energy of the top and the two sides, with no tunnelling, diffusion or count of equivalent paths. Where two fragments meet, a constant is per site, and is to be multiplied by both coverages. The adsorbate's atoms vibrate harmonically on a rigid slab, with imaginary modes and those under 50 cm⁻¹ raised to that, which understates the entropy of what is loosely bound.", "°C": [200, 300, 400], "forward": "In every method its free energy only falls, so it's at the theory's ceiling of kT/h, about 1e13 per s.", "backward": {"rev-vdW-DF2_zero_point_change_to_the_top_eV": -0.02, "rev-vdW-DF2_prefactor_over_the_top_at_300_°C_per_s": "6.6e+12", "log10_rate_constant_per_s": {"rev-vdW-DF2": [4.6, 6.1, 7.1], "r²SCAN+rVV10": [4.2, 5.7, 6.8], "optB88-vdW": [4.4, 5.9, 7.0], "RPBE": [4.0, 5.6, 6.7], "range": [0.6, 0.5, 0.4], "range_without_RPBE": [0.4, 0.4, 0.3]}}}, "in_rev-vdW-DF2": {"apart": {"HCO*": "C to 3 Ru; H to 1 Ru; O to 2 Ru", "CO*": "C to 3 Ru; O to 2 Ru", "H*": "H to 2 Ru"}, "along_the_path": {"before": {"eV_against_the_top_on_the_structures_mesh": -0.07, "parting_C1–H2_Å": 1.2, "bonded": "C to 3 Ru; H to 1 Ru; O to 2 Ru"}, "top": {"eV_against_the_top_on_the_structures_mesh": 0.0, "parting_C1–H2_Å": 1.48, "bonded": "C to 3 Ru; H to 1 Ru; O to 2 Ru"}, "after": {"eV_against_the_top_on_the_structures_mesh": -0.76, "parting_C1–H2_Å": 3.3, "bonded": "C to 3 Ru; H to 3 Ru; O to 2 Ru"}}, "at_the_top": {"bonds_to_the_slab_Å": {"C1–Ru(s)": [2.06, 2.06, 2.11], "H2–Ru(s)": [1.7], "O3–Ru(s)": [2.24, 2.24]}, "own_bonds_Å": {"C1–O3": 1.33}, "bader_charge_e": -0.83, "bader_charges_e": {"C1": 0.23, "H2": -0.03, "O3": -1.03}, "work_function_eV": {"clean": 4.87, "with_it": 4.89}, "d_band_centre_of_the_bonded_atoms_when_clean_eV": -1.45, "largest_move_of_a_slab_atom_Å": 0.12, "wavenumbers_cm-1": "630i 230 309 368 370 451 586 1060 1793", "structure_Å": "C1 0.00 0.00 -0.01; H2 -1.20 -0.13 0.85; O3 0.97 0.10 0.90; Ru(s) 0.05 1.43 -1.50; Ru(s) 0.35 -1.39 -1.49; Ru(s) -2.00 -0.21 -0.65; Ru(s) 2.30 1.60 -0.10; Ru(s) 2.59 -1.07 -0.10"}}, "run_times": ["a search for a fragment's poses with the learned potential PET-MAD (83 atoms): 184 s on 16 vCPUs (AMD EPYC).", "a search for a step's saddles with the learned potential PET-MAD (83 atoms): 1,450 s on 16 vCPUs (Intel Xeon).", "rev-vdW-DF2 search for a saddle and its ends in our DFT code, with the learned potential PET-MAD choosing the steps (83 atoms): 693 s on 16 vCPUs (AMD EPYC).", "rev-vdW-DF2 relaxation of a slab in our DFT code (80 atoms): 45 s on 16 vCPUs (AMD EPYC).", "rev-vdW-DF2 single point on a slab in our DFT code, with a search for lower electronic states, 3 runs (80 to 83 atoms): 29 to 407 s each on 16 vCPUs (AMD EPYC).", "r²SCAN+rVV10 single point on a slab in our DFT code, with a search for lower electronic states, 2 runs (80 to 83 atoms): 156 to 399 s each on 16 vCPUs (AMD EPYC, Intel Xeon).", "optB88-vdW single point on a slab in our DFT code, with a search for lower electronic states, 2 runs (80 to 83 atoms): 54 to 55 s each on 16 vCPUs (AMD EPYC).", "RPBE single point on a slab in our DFT code, with a search for lower electronic states, 2 runs (80 to 83 atoms): 37 to 144 s each on 16 vCPUs (AMD EPYC, Intel Xeon).", "searches for saddles and their ends with a learned potential, and not DFT (83 atoms): 22 s on one shared H100.", "rev-vdW-DF2 force constants of an adsorbate by finite differences in our DFT code (83 atoms): 327 s on 16 vCPUs (AMD EPYC)."]}